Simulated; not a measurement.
{"formula": "K2Cd(O2)(SeO4)2", "space_group": "P-1", "property": "band gap", "method": {"name": "HSE06, without phonons or spin–orbit coupling", "program": "dft", "known_error": "We have no test on such magnets, and in our tests on 44 magnetic insulators of 3d metals HSE06 missed the measured gap by 0.7 eV on average."}, "notes": ["The least direct gap is taken within one spin.", "Coordinates of k are in the reciprocal axes of the conventional cell.", "The remaining notes are on the crystal's structure and ground state.", "r²SCAN can choose the wrong magnetic order, or give one to a crystal that really has none."], "caution": "The crystal's structure or ground state is in some doubt; see the notes after the results.", "values": {"band_gap_eV": 4.0, "gap_type": "between opposite spins", "valence_top_at": "zone-boundary point k = (0, 0.5, 0)", "conduction_bottom_at": "zone-boundary point k = (0.5, 0, 0.5)", "least_direct_gap_eV": 4.09, "least_direct_gap_at": "zone-boundary point k = (0, 0.5, 0)", "sizes_of_the_largest_moments_within_atomic_spheres_μB": {"O": 0.56}}, "structure": {"cell": {"a": 5.25, "b": 6.93, "c": 7.323, "alpha": 75.01, "beta": 81.75, "gamma": 70.33}, "sites": [["K", "2i", 0.3382, 0.3268, 0.3258], ["Cd", "1a", 0, 0, 0], ["Se", "2i", 0.343, 0.2806, 0.8172], ["O", "2i", 0.0922, 0.9876, 0.4404], ["O", "2i", 0.1554, 0.262, 0.02], ["O", "2i", 0.2257, 0.5025, 0.6644], ["O", "2i", 0.336, 0.0812, 0.7345], ["O", "2i", 0.3489, 0.7336, 0.1396]], "relaxed_in": "r²SCAN", "starting_structure": "a calculated one from the Alexandria database"}, "ground_state": {"method": "r²SCAN", "program": "dft", "energy_above_hull_meV_per_atom": 17, "band_gap_eV": 2.39, "magnetic_order": "ferromagnetic", "kind_of_order_is_decided_in_this_method": false}, "notes_on_the_results": {"notes": ["The valence top is in the majority spin, and the conduction bottom in the other.", "The remaining notes are on the crystal's structure and ground state.", "The magnetic order is undecided, since the lowest states are too close to rank with confidence.", "The gap depends on the order: in r²SCAN and on the same k-points, another state, with opposed spins and no net moment, has a gap that is 0.06 eV wider."]}, "run_times": {"this_property": ["HSE06 single point with band energies (15 atoms, 36 k-points, bands at 6 k-points, spin-polarised): 56 s on 16 vCPUs (Intel Xeon)."]}}